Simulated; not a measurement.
{"formula": "MgCuP", "space_group": "Pnma", "property": "lattice thermal conductivity", "of": {"temperature_K": 600}, "method": {"name": "the phonons' Boltzmann equation with three-phonon, four-phonon and isotope scattering, and wave-like tunnelling between branches, on forces from r²SCAN", "program": "The DFT code, phono3py 4.13 and FourPhonon 1.3, with our own scripts for the force constants", "known_error": "In our tests near 300 K, some in PBEsol, crystals that were too anharmonic for this method or had imaginary modes came out at 0.3 to 4 times the measured value."}, "notes": ["The crystal is taken as perfectly ordered, and any mixing of its elements on one kind of site, as in a solid solution, would usually lower the conductivity, and greatly if their masses differ widely.", "Wavevectors q are in the reciprocal axes of the conventional cell."], "caution": "Some of these results are doubtful; see the notes after them.", "structure": {"cell": {"a": 6.494, "b": 3.824, "c": 7.089}, "sites": [["Mg", "4c", 0.0311, 0.25, 0.1802], ["Cu", "4c", 0.1253, 0.25, 0.5615], ["P", "4c", 0.2537, 0.25, 0.8785]], "relaxed_in": "r²SCAN", "starting_structure": "a calculated one from the Materials Project"}, "values": {"conductivity_W_per_m_K": null}, "ground_state": {"method": "r²SCAN", "program": "dft", "energy_above_hull_meV_per_atom": 0, "magnetic_order": "none"}, "notes_on_the_results": {"notes": ["The conductivity isn't settled, since at 600 K the calculated widths of its phonons are on average 8.2% of their frequencies, and we trust this perturbation theory only up to 8%. The fitted force constants give no imaginary phonon.", "The solution itself came to 1.32 W/(m K), as a mean over directions. That and the figures below may be far off, and count as no values. In our tests, crystals that were too anharmonic mostly came out at 0.4 to 0.9 times their measured conductivities, but CuI at 4 times. The force constants were fitted to the forces in 118 randomly displaced supercells, with Born charges found by perturbation theory with r²SCAN.", "By direction, the solution came to 1.30 W/(m K) along a, 1.35 along b and 1.30 along c.", "The heat capacity is 2.76 MJ/(m³ K). In displacements as large as classical thermal motion's, the cubic forces are 30% of the harmonic ones. The strongest bonds set that figure, which says little of a loosely held atom. Over all the modes, most of which carry little heat, the phonons' widths are on average 8.2% of their frequencies. Four-phonon collisions make 17% of the scattering of those that carry the heat.", "Half of the heat is carried by phonons below 57 cm⁻¹, and nine tenths below 230, in a spectrum that reaches 358. Half is carried by free paths of over 11 nm, in modes that hold 0.47% of the heat capacity. Half is carried by phonons that are faster than 2.9 km/s, and half by those that live longer than 3.4 ps. These medians follow whichever modes still carry the heat, so more scattering can raise them.", "By frequency, in steps of 50 cm⁻¹ from zero, the shares of the heat are 40, 39, 3, 5, 6 and 5%, with 2% above 300. By branch, counted from the lowest at each wavevector, the first 6 carry 20, 29, 27, 3, 1 and 1%, and the other 30 together 20%.", "These are the 8 modes with the largest shares of the heat on this mesh of 637 wavevectors, each with its number of equivalent wavevectors, its frequency, speed and lifetime, and their joint share: branch 3 at q = (1/7, 0, 0), ×2, 46 cm⁻¹, 5.7 km/s, 9.6 ps, 4.6%; branch 3 at q = (0, 1/13, 0), ×2, 41 cm⁻¹, 5.7 km/s, 11 ps, 4.6%; branch 3 at q = (0, 0, 1/7), ×2, 42 cm⁻¹, 6.0 km/s, 9.2 ps, 4.4%; branch 3 at q = (1/7, 0, 1/7), ×4, 59 cm⁻¹, 5.2 km/s, 5.2 ps, 3.4%; branch 2 at q = (0, 1/13, 1/7), ×4, 32 cm⁻¹, 3.1 km/s, 12 ps, 2.8%; branch 3 at q = (0, 1/13, 1/7), ×4, 57 cm⁻¹, 5.4 km/s, 3.9 ps, 2.6%; branch 3 at q = (1/7, 1/13, 1/7), ×8, 67 cm⁻¹, 4.6 km/s, 2.8 ps, 2.5%; branch 2 at q = (1/7, 1/13, 1/7), ×8, 43 cm⁻¹, 3.1 km/s, 5.9 ps, 2.4%. The modes nearest Γ also stand for the longer waves that the mesh misses, so their shares, and those of the lowest frequencies, depend on the mesh. The four-phonon rates are sampled at random, so the lifetime and share of a mode that is scattered mostly that way can be far off.", "It would be 18% higher without four-phonon scattering, the same with one isotope of each element, and the same by relaxation times. Tunnelling between modes gives 25% of it, or 0.33 W/(m K), which is left out of the shares of the heat above. Our own correction for the longest sound waves, which phono3py's mesh samples poorly, gives 12% of the conductivity. In grains of 100 nm, whose walls scatter every phonon, it is 1.16 W/(m K), or 88% as much. Of the heat in those grains, tunnelling aside, half is carried below 59 cm⁻¹ and nine tenths below 240, and the lowest three branches carry 71%. With the bulk crystal's tunnelling, the conductivity within such a grain is 1.15 W/(m K) along a, 1.20 along b and 1.13 along c. Tunnelling isn't calculated again for the mean values without four-phonon scattering, with one isotope of each element and in grains, but is held at 0.33 W/(m K).", "By the fitted force constants, the lowest optical mode at Γ is 74 cm⁻¹, moving the atoms mostly along b, with 93% of its kinetic energy on Cu; and the lowest mode of the waves that double the cell, at q = (0, 0, 1/2), is 63 cm⁻¹, moving the atoms mostly along b, with 76% of its kinetic energy on Cu and 14% on P.", "At 600 K its phonons are strongly damped. Heat then also shifts their frequencies, which is left out, and can change the value by a third or more.", "A separate calculation of its harmonic spectrum, by frozen waves, found no imaginary mode at its own wavevectors.", "The remaining notes are on the crystal's structure and ground state.", "In r²SCAN, a gap as narrow as this crystal's is often half the real one, or less."]}, "run_times": {"this_property": ["Drawing of randomly displaced supercells: 2 s on 4 vCPUs (Intel Xeon).", "r²SCAN single point, 122 runs: from 20 s (36 atoms, 36 k-points) to 97 s (60 atoms, 3×3×3 k-mesh) on 16 vCPUs (AMD EPYC), summing to 74 min.", "r²SCAN DFPT permittivity and Born charges with their ground state (12 atoms, 128 k-points, 432-point k-mesh for the density and further k-points of its own for the field's response): 1.7 min on 16 vCPUs (AMD EPYC).", "phono3py and FourPhonon, phonon Boltzmann transport with three-phonon scattering and randomly sampled four-phonon processes, after a fit of force constants to given forces (12 atoms, 637 three-phonon q-points): 2.6 min on 16 vCPUs (AMD EPYC).", "Together these used 21 vCPU-hours."]}}